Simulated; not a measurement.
{"material": "amorphous SiO₂/largely crystalline HfO₂ with an oxide layer of 75% Dy and 25% Ca", "family": "dipole layers between amorphous silica and largely crystalline hafnia", "design": {"dopant": "Ca", "codopant": "Dy", "share": 75}, "added_cations_1e14_per_cm2": {"Ca": 1.81, "Dy": 5.44}, "method": "Learned potentials made this structure. NEP89 quenched the two films, and PET-MAD relaxed them, and then, with every mass set to 25 u, melted the middle of the stack at 5000 K, held it at 3200 K for 4.5 ps, cooled it to 1400 K in 9 ps and then to 100 K, and relaxed it. r²SCAN in our DFT code at 500 eV (PAW, Γ point, dipole correction) then relaxed it for up to 12 steps, towards 0.12 eV/Å. Atoms tagged 0 stayed where the potentials put them, and those tagged 2 moved as one body. The undoped stacks' and crystalline oxides' values were calculated beforehand in our DFT code, with the same PAW files. A threshold shift is the vacuum step of a blank, which is the same stack with a layer of HfO₂, less this stack's. The learned potential is poor for open 4f shells, so it melted Y in place of Dy, and only the DFT relaxation tells the two apart. There Dy is trivalent, with its 4f electrons held in the core, so their levels are left out of the gap.", "check_against_measurements": "This method missed its check: for six elements, differences between mean shifts were 0.32 V off, where 0.25 was allowed and predicting no change gives 0.44. That supports a large change's direction, and not its size. The other quantities are unchecked. No measured shift was compared for Ca. Measured with Dy alone, in other stacks: about −0.25 V from a 1 nm cap, of which an unknown share reached the interface (Van Elshocht et al., Journal of Vacuum Science and Technology B 27, 209, 2009).", "limits": "There is no silicon channel, gate metal or fixed charge, and the layer was put at the interface by hand. The potentials have no explicit long-range electrostatics. PET-MAD's energies favour large dipoles more than r²SCAN's do, so it probably exaggerates differences between layers. The slab's free faces can set its gap. The melt's height is fixed by an assumed volume for each oxide, which the added thickness mostly repeats.", "note": "This is one small glass. Its step scatters from glass to glass by 0.6 to 1.2 V, depending on the layer, so only the mean of many is a prediction. A state's shares are as our DFT code divides it among the atoms, and another division would give other shares.", "caution": "Some of these results are doubtful; see the notes after them.", "zero_of_the_shifts": "The blank only adds HfO₂ to HfO₂, which should shift nothing, yet its vacuum step lies 0.26 ± 0.05 V from that of the stack with no layer, for an unknown cause. So the zero of these shifts is unsure by about that much, and those from the blank were mostly more negative than the measured ones.", "threshold_shift_of_all_cells_V": {"mean": -0.595, "standard_error": 0.078, "cells": 128, "mean_from_the_stack_with_no_layer": -0.33}, "r2SCAN": {"vacuum_step_hafnia_less_silica_eV": -0.606, "slab_gap_eV": 4.572, "highest_filled_state_shares": {"O": 0.94, "Si": 0.01, "Hf": 0.01, "Dy": 0.03, "Ca": 0.01}, "lowest_empty_state_shares": {"O": 0.4, "Si": 0.0, "Hf": 0.6, "Dy": 0.0, "Ca": 0.0}, "threshold_shift_V": -1.021, "largest_force_left_eV_per_angstrom": 0.283, "dopants": {"Ca": {"effective_coordination_number": 4.98, "oxygen_bond_angstrom": 2.367, "share_of_its_oxygens_on_Si": 0.82, "share_of_its_oxygens_on_Hf": 0.18}, "Dy": {"effective_coordination_number": 4.88, "oxygen_bond_angstrom": 2.246, "share_of_its_oxygens_on_Si": 0.56, "share_of_its_oxygens_on_Hf": 0.48}}, "Si_O_Si_bridges": 41, "oxygens_on_one_Si": 14, "O_O_bonds": 0}, "structure_from_the_learned_potentials": {"cell_angstrom": [10.5, 10.5, 29.0], "elements": "O O O Si O Si Si Si O O O O O O Si O Si Si O O O O O O Si O Si O O Si Si Si O Si O O O Si Si O O O O O O O O Si O O O Si O Si O O O O O O Si O Si O Si O Si O Si O Si O O O O O O O Hf O O O O O O Hf Hf Hf O Hf O Hf O O Hf O O O O O O O O O O Hf O O Hf O O O O Hf O Hf Hf O O O O Hf O Hf O O Hf O O O Hf Hf O O Hf Hf Hf Hf O Hf Hf O O Hf Dy Dy O O Dy Ca O O O O Ca O Dy O O Dy Dy O O", "tags": "1010001111111110011110001100010101011111001110111010111000000010011100001121121121221222111112221212112112221122111122222121122111112122222122211111111111111111111", "positions_angstrom": [[5.658, 7.69, 11.339], [4.009, 0.845, 5.702], [1.687, 3.01, 12.092], [4.506, 9.771, 5.817], [3.148, 3.468, 6.17], [2.521, 4.906, 6.766], [2.937, 4.979, 9.674], [9.028, 2.986, 9.163], [5.016, 10.137, 12.223], [10.442, 4.825, 12.301], [6.326, 5.418, 14.454], [8.38, 7.102, 12.108], [1.393, 4.969, 10.163], [1.45, 7.061, 12.443], [0.5, 2.432, 16.579], [4.399, 2.02, 8.062], [7.486, 9.611, 6.009], [4.2, 2.146, 9.734], [0.753, 2.33, 18.228], [3.465, 0.921, 10.535], [7.513, 9.583, 11.851], [7.993, 0.663, 5.867], [10.472, 0.589, 6.252], [8.596, 8.468, 5.594], [6.015, 9.275, 11.284], [6.143, 5.207, 10.384], [9.773, 7.464, 6.15], [3.448, 8.718, 5.106], [9.188, 4.302, 8.28], [3.434, 0.143, 11.985], [3.411, 1.947, 6.765], [6.585, 3.691, 10.842], [0.634, 7.739, 5.261], [0.716, 3.849, 11.173], [2.069, 1.305, 7.423], [2.416, 9.393, 11.803], [10.145, 6.251, 14.314], [8.764, 8.536, 11.548], [0.83, 5.832, 13.296], [7.582, 3.102, 9.764], [2.666, 6.396, 6.058], [0.243, 10.16, 8.647], [8.935, 8.614, 9.923], [3.354, 3.474, 9.994], [2.073, 5.301, 14.231], [9.349, 5.873, 6.077], [5.847, 9.813, 9.765], [1.151, 8.422, 11.637], [0.944, 8.063, 10.066], [8.902, 1.745, 8.146], [5.473, 2.48, 10.727], [9.834, 4.478, 6.791], [3.777, 6.179, 10.375], [5.812, 3.938, 15.004], [10.156, 2.949, 10.327], [1.863, 9.152, 6.946], [10.144, 7.732, 7.727], [6.03, 9.548, 5.236], [9.42, 3.087, 5.986], [0.948, 4.583, 6.94], [9.185, 1.55, 6.545], [3.348, 5.159, 8.123], [5.334, 6.602, 10.16], [7.209, 9.273, 7.571], [2.166, 7.961, 5.832], [4.815, 4.335, 16.248], [10.307, 8.641, 9.052], [7.069, 2.947, 15.21], [1.078, 0.036, 7.307], [4.611, 9.432, 7.415], [5.838, 8.989, 8.369], [5.655, 7.423, 8.758], [8.603, 2.589, 18.256], [3.066, 4.45, 19.953], [1.629, 4.372, 23.842], [5.735, 4.373, 20.129], [8.526, 6.064, 18.262], [4.068, 0.862, 23.892], [9.707, 0.825, 18.703], [8.256, 4.368, 20.038], [1.664, 2.625, 21.885], [1.757, 2.011, 15.67], [1.628, 0.872, 23.838], [6.881, 7.866, 23.842], [8.213, 7.955, 19.921], [5.506, 4.366, 22.368], [0.257, 4.368, 22.366], [8.174, 6.115, 23.466], [0.512, 4.356, 20.075], [7.171, 2.64, 19.815], [5.721, 6.218, 18.22], [1.929, 6.145, 19.682], [5.948, 2.548, 18.208], [4.071, 4.364, 23.892], [5.505, 0.864, 22.369], [9.318, 0.867, 23.894], [10.414, 3.947, 16.52], [1.666, 9.616, 21.884], [0.527, 6.252, 18.175], [9.321, 4.366, 23.892], [3.044, 0.872, 20.031], [3.178, 6.018, 17.922], [9.637, 2.619, 22.076], [9.918, 1.177, 16.484], [7.822, 0.171, 14.794], [8.172, 9.614, 23.468], [9.642, 9.62, 22.078], [4.389, 2.614, 22.079], [7.031, 9.642, 19.771], [4.105, 8.105, 16.233], [6.916, 6.117, 21.883], [9.64, 6.117, 22.073], [0.515, 7.829, 20.215], [4.514, 4.398, 18.37], [5.731, 7.858, 20.225], [9.665, 4.43, 18.508], [8.171, 2.616, 23.469], [4.39, 9.613, 22.076], [6.917, 9.611, 21.885], [6.88, 4.368, 23.839], [1.63, 7.865, 23.836], [4.488, 0.929, 18.469], [1.666, 6.113, 21.88], [9.651, 7.891, 18.541], [3.024, 7.912, 19.705], [4.391, 6.114, 22.076], [0.254, 0.87, 22.369], [5.735, 0.884, 20.208], [0.524, 0.871, 20.276], [3.384, 2.67, 18.234], [1.882, 9.664, 19.727], [2.041, 2.643, 19.802], [9.322, 7.865, 23.889], [1.316, 8.881, 15.292], [0.257, 7.866, 22.364], [5.509, 7.864, 22.369], [2.921, 6.114, 23.464], [2.92, 2.616, 23.467], [4.07, 7.864, 23.893], [7.071, 6.142, 19.752], [2.922, 9.613, 23.466], [6.914, 2.615, 21.886], [6.877, 0.865, 23.839], [4.476, 7.879, 18.252], [2.733, 2.932, 13.947], [0.926, 6.842, 16.05], [8.322, 9.922, 18.007], [9.609, 7.885, 16.514], [3.144, 10.08, 15.75], [6.611, 1.521, 13.333], [3.14, 0.805, 13.416], [8.26, 0.852, 20.122], [7.298, 3.67, 12.279], [0.379, 9.613, 18.354], [4.277, 6.26, 15.13], [4.902, 0.808, 16.404], [7.12, 1.211, 16.548], [3.059, 9.913, 17.976], [10.21, 9.062, 12.184], [8.224, 5.41, 13.344], [9.711, 9.723, 15.442], [4.869, 3.224, 13.872], [5.654, 9.592, 18.309]]}, "structure_after_r2SCAN": {"cell_angstrom": [10.5, 10.5, 29.0], "elements": "O O O Si O Si Si Si O O O O O O Si O Si Si O O O O O O Si O Si O O Si Si Si O Si O O O Si Si O O O O O O O O Si O O O Si O Si O O O O O O Si O Si O Si O Si O Si O Si O O O O O O O Hf O O O O O O Hf Hf Hf O Hf O Hf O O Hf O O O O O O O O O O Hf O O Hf O O O O Hf O Hf Hf O O O O Hf O Hf O O Hf O O O Hf Hf O O Hf Hf Hf Hf O Hf Hf O O Hf Dy Dy O O Dy Ca O O O O Ca O Dy O O Dy Dy O O", "tags": "1010001111111110011110001100010101011111001110111010111000000010011100001121121121221222111112221212112112221122111122222121122111112122222122211111111111111111111", "positions_angstrom": [[5.519, 7.702, 11.335], [4.009, 0.845, 5.702], [1.604, 3.159, 12.139], [4.506, 9.771, 5.817], [3.148, 3.468, 6.17], [2.521, 4.906, 6.766], [2.876, 5.0, 9.669], [9.027, 2.989, 9.175], [4.817, 10.125, 12.112], [10.301, 4.981, 12.202], [5.963, 5.809, 14.365], [8.212, 6.983, 12.062], [1.33, 5.029, 10.125], [1.429, 7.22, 12.49], [-0.798, 2.981, 15.856], [4.399, 2.02, 8.062], [7.486, 9.611, 6.009], [4.157, 2.202, 9.691], [-0.523, 3.112, 17.518], [3.399, 0.939, 10.382], [7.416, 9.484, 11.872], [7.993, 0.663, 5.867], [10.472, 0.589, 6.252], [8.596, 8.468, 5.594], [5.914, 9.278, 11.286], [6.088, 5.232, 10.234], [9.773, 7.464, 6.15], [3.448, 8.718, 5.106], [9.188, 4.302, 8.28], [3.296, 0.256, 11.852], [3.411, 1.947, 6.765], [6.561, 3.788, 10.806], [0.634, 7.739, 5.261], [0.642, 3.945, 11.185], [2.069, 1.305, 7.423], [2.16, 9.601, 11.856], [9.975, 6.549, 14.163], [8.61, 8.394, 11.484], [0.635, 5.973, 13.219], [7.6, 3.115, 9.817], [2.666, 6.396, 6.058], [0.243, 10.16, 8.647], [8.842, 8.544, 9.863], [3.26, 3.482, 9.958], [1.814, 5.405, 14.14], [9.349, 5.873, 6.077], [5.845, 9.819, 9.756], [0.995, 8.514, 11.629], [0.891, 8.1, 10.066], [8.902, 1.745, 8.146], [5.43, 2.555, 10.677], [9.834, 4.478, 6.791], [3.714, 6.197, 10.372], [5.2, 4.4, 14.697], [10.165, 2.96, 10.318], [1.863, 9.152, 6.946], [10.144, 7.732, 7.727], [6.03, 9.548, 5.236], [9.42, 3.087, 5.986], [0.948, 4.583, 6.94], [9.185, 1.55, 6.545], [3.348, 5.159, 8.123], [5.268, 6.619, 10.14], [7.209, 9.273, 7.571], [2.166, 7.961, 5.832], [3.957, 4.796, 15.728], [10.246, 8.65, 9.049], [6.202, 3.207, 15.038], [1.078, 0.036, 7.307], [4.611, 9.432, 7.415], [5.838, 8.989, 8.369], [5.655, 7.423, 8.758], [7.431, 3.153, 17.717], [1.851, 5.02, 19.357], [0.37, 4.974, 23.208], [4.531, 4.989, 19.52], [7.342, 6.671, 17.581], [2.809, 1.465, 23.258], [8.534, 1.4, 18.076], [7.059, 4.993, 19.365], [0.406, 3.227, 21.251], [0.489, 2.598, 15.016], [0.369, 1.474, 23.204], [5.622, 8.468, 23.209], [6.995, 8.501, 19.313], [4.247, 4.968, 21.735], [-1.001, 4.97, 21.732], [6.915, 6.717, 22.832], [-0.73, 4.93, 19.467], [5.989, 3.223, 19.207], [4.552, 6.801, 17.594], [0.7, 6.704, 19.116], [4.71, 3.121, 17.702], [2.812, 4.967, 23.259], [4.247, 1.466, 21.736], [8.06, 1.47, 23.26], [8.918, 4.4, 15.627], [0.408, 10.218, 21.25], [-0.628, 6.756, 17.565], [8.063, 4.969, 23.258], [1.784, 1.487, 19.349], [2.0, 6.671, 17.4], [8.378, 3.222, 21.442], [8.712, 1.651, 15.912], [6.625, 0.434, 14.409], [6.913, 10.216, 22.834], [8.383, 10.222, 21.445], [3.13, 3.216, 21.445], [5.844, 10.202, 19.152], [2.878, 8.439, 15.605], [5.657, 6.719, 21.249], [8.381, 6.719, 21.439], [-0.725, 8.416, 19.576], [3.365, 4.973, 17.789], [4.476, 8.513, 19.542], [8.461, 4.995, 17.838], [6.912, 3.219, 22.835], [3.132, 10.216, 21.442], [5.658, 10.213, 21.251], [5.622, 4.971, 23.205], [0.371, 8.467, 23.202], [3.255, 1.559, 17.888], [0.408, 6.715, 21.246], [8.464, 8.457, 17.891], [1.807, 8.473, 19.182], [3.132, 6.716, 21.442], [-1.004, 1.472, 21.735], [4.488, 1.411, 19.598], [-0.692, 1.525, 19.625], [2.15, 3.297, 17.586], [0.704, 10.224, 19.124], [0.772, 3.276, 19.144], [8.063, 8.467, 23.255], [0.345, 9.67, 14.769], [-1.001, 8.468, 21.73], [4.25, 8.466, 21.735], [1.663, 6.716, 22.831], [1.662, 3.218, 22.833], [2.812, 8.466, 23.259], [5.904, 6.729, 19.102], [1.663, 10.215, 22.833], [5.655, 3.217, 21.252], [5.619, 1.467, 23.205], [3.27, 8.454, 17.727], [2.443, 3.221, 14.131], [0.375, 7.707, 15.742], [7.242, 10.357, 17.473], [8.727, 8.45, 15.873], [2.278, 10.462, 15.093], [5.736, 1.989, 13.041], [3.118, 1.112, 13.192], [7.032, 1.403, 19.467], [7.127, 3.834, 12.297], [-0.718, 10.201, 17.73], [3.726, 6.733, 14.413], [3.587, 1.612, 15.8], [5.905, 1.366, 16.12], [2.029, 10.326, 17.416], [10.01, 9.029, 12.105], [8.012, 5.439, 13.619], [8.707, 10.233, 14.771], [4.404, 3.878, 13.374], [4.591, 10.264, 17.534]]}, "notes_on_the_results": {"known_limit": "Where our DFT code holds a lanthanide's 4f shell in the core, it uses pslibrary's PAW files with an added f projector. That projector was set by agreement with VASP, so a repeat in VASP isn't wholly independent. "}, "run_times": ["melt and quench of 2 cells with the learned potential PET-MAD, 64 runs (163 atoms): 2,611 to 8,496 s each on 4 vCPUs (AMD EPYC, Intel Xeon).", "r²SCAN relaxation in our DFT code, 128 runs (163 atoms): 133 to 1,072 s each on 16 vCPUs (AMD EPYC, Intel Xeon).", "HSE06 single point in our DFT code, 4 runs (163 atoms): 507 to 1,267 s each on 16 vCPUs (AMD EPYC, Intel Xeon)."]}